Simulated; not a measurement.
{"formula": "Pb4Te3I2", "space_group": "C2/m", "property": "Bader charges", "method": {"name": "r²SCAN+rVV10, with Bader's analysis of the density", "program": "our DFT code", "known_error": "In our tests on over 100 crystals, our DFT code's and VASP's mean charges of an element differed by 0.01 e in the median, and by about 0.3 e at most, in perchlorates, where our DFT code's match a calculation with all the electrons."}, "notes": ["Sites are numbered by element in the order of the structure's list, and are given only where an element's atoms differ by 0.05 e or more.", "A Bader charge is not an oxidation state: in a salt it's usually smaller, and in an alloy it also counts how the atoms share the space.", "Our own script averages the atoms' charges, and gives any maximum of the density on a bond between two like atoms of a non-metal or metalloid to those atoms.", "The values leave out spin–orbit coupling.", "The remaining notes are on the crystal's structure and ground state.", "Without spin–orbit coupling, the gap in r²SCAN+rVV10 of a compound of Pb, Bi or Po can be far wider than the real one, as it is in PbTe and Bi₂Te₃.", "With spin–orbit coupling a gap in r²SCAN+rVV10 is usually too narrow, so it needn't be nearer the real one than the gap without."], "values": {"mean_charges_e": {"Pb": 0.82, "Te": -0.74, "I": -0.53}, "charges_of_unlike_sites_e": {"Pb1": 0.87, "Pb2": 0.77, "Te1": -0.78, "Te2": -0.73}, "mean_basin_volumes_Å3": {"Pb": 27.7, "Te": 42.9, "I": 49.1}}, "structure": {"cell": {"a": 15.173, "b": 4.582, "c": 11.147, "beta": 118.81}, "sites": [["Pb", "4i", 0.198, 0, 0.2928], ["Pb", "4i", 0.3879, 0, 0.0853], ["Te", "2a", 0, 0, 0], ["Te", "4i", 0.2007, 0, 0.7969], ["I", "4i", 0.4023, 0, 0.5929]], "relaxed_in": "r²SCAN+rVV10", "starting_structure": "a calculated one from the Alexandria database"}, "ground_state": {"method": "r²SCAN+rVV10", "program": "our DFT code", "energy_above_hull_meV_per_atom": 21, "magnetic_order": "none"}, "run_times": {"this_property": ["Our DFT code, r²SCAN+rVV10 single point with Bader charges (9 atoms, 108 k-points): 67 s on 4 vCPUs (Intel Xeon)."]}}